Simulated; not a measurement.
{"formula": "Ba3As2P", "space_group": "P-62m", "property": "dielectric response", "method": {"name": "r²SCAN perturbation theory for the field, and r²SCAN+rVV10 finite displacements for the vibrations, at 0 K", "program": "dft", "known_error": "In our tests against measurements, in r²SCAN, electronic permittivities of main-group and closed-shell compounds were typically 4% too high (65 crystals), and static ones under 20 were 4% off (85, mostly measured at room temperature)."}, "notes": ["In our tests on crystals that have gaps under 1.5 eV and no Pb or Bi, the electronic permittivity was up to 40% off.", "The indices and the reflectance, at normal incidence, hold well below the gap and above the vibrations, and the polarisability is by Clausius and Mossotti's relation. A single permittivity is a mean over directions, and the single index and the reflectance follow from the mean electronic permittivity. The principal indices are listed lowest first, and the birefringence is their spread.", "Tensors have x along a and y in the plane of a and b, and a Born tensor is that of the atom at its site's listed position, with a row for each direction of the field. An element's sites are numbered in the structure's order.", "The listed frequencies are harmonic, at Γ and transverse, with each degenerate set given once. Stability away from Γ wasn't calculated.", "The static permittivity is for a cell that keeps its shape, so it leaves out any part from a piezoelectric strain."], "caution": "Some of these results are doubtful; see the notes after them.", "structure": {"cell": {"a": 8.61, "c": 6.492}, "sites": [["Ba", "3f", 0.2983, 0, 0], ["Ba", "3g", 0.6453, 0, 0.5], ["As", "4h", "1/3", "2/3", 0.1951], ["P", "2e", 0, 0, 0.3267]], "relaxed_in": "r²SCAN+rVV10", "starting_structure": "a calculated one from the Open Quantum Materials Database"}, "values": {"static_permittivity": 13.0, "electronic_permittivity": 7.31, "ionic_permittivity": 5.73, "refractive_index": 2.7, "principal_refractive_indices": [2.549, 2.549, 2.99], "birefringence": 0.44, "reflectance_below_the_gap": 0.212, "electronic_polarisability_Å3_per_formula_unit": 33.7, "static_permittivity_tensor": [[10.7, 0, 0], [0, 10.7, 0], [0, 0, 17.7]], "electronic_permittivity_tensor": [[6.5, 0, 0], [0, 6.5, 0], [0, 0, 8.94]], "born_charges_e": [{"site": "Ba1", "mean": 2.17, "tensor": [[2.24, 0, 0], [0, 2.16, 0], [0, 0, 2.11]]}, {"site": "Ba2", "mean": 2.41, "tensor": [[2.28, 0, 0], [0, 2.2, 0], [0, 0, 2.76]]}, {"site": "As", "mean": -2.27, "tensor": [[-2.18, 0.01, 0], [-0.01, -2.18, 0], [0, 0, -2.47]]}, {"site": "P", "mean": -2.32, "tensor": [[-2.3, 0, 0], [0, -2.3, 0], [0, 0, -2.36]]}], "infrared_active_frequencies_cm-1": [81, 84, 92, 92, 110, 133, 140, 148, 185], "permittivity_that_each_adds": [0.01, 0.13, 0.1, 1.8, 0.29, 0.81, 0.86, 0.84, 0.9], "other_optical_frequencies_cm-1": [71, 76, 77, 83, 85, 109, 113, 116, 118, 151, 214, 218, 416], "highest_polar_longitudinal_frequency_cm-1": 210}, "ground_state": {"method": "r²SCAN+rVV10", "program": "dft", "energy_above_hull_meV_per_atom": 9, "magnetic_order": "none"}, "notes_on_the_results": {"notes": ["The least direct gap is only 0.72 eV in r²SCAN+rVV10, whose gaps are usually too narrow, so the electronic permittivity and the figures that grow with it may be too large. In our tests r²SCAN's ε∞ was 7% above measurement in GaAs, but 29% in Cu₂O, whose band edge has d states.", "Of the 5.73 that the ions add to the mean permittivity, 1.80 comes from the vibration at 92 cm⁻¹ (kinetic energy 73% As and 24% Ba), 0.90 from that at 185 cm⁻¹ (91% P) and 0.86 from that at 140 cm⁻¹ (62% As and 38% Ba). The lowest vibration that adds 0.1 or more is at 84 cm⁻¹ (84% Ba and 16% As), and adds 0.13. The polar vibrations' mean frequency, weighted by what each adds and taken over inverse squares, is 117 cm⁻¹.", "The lowest optical vibration's kinetic energy is 76% Ba and 23% As, and the highest one's 100% P.", "The remaining notes are on the crystal's structure and ground state.", "At its size, the gap in r²SCAN+rVV10 is typically 20 to 40% too narrow, by our tests, and can be under half the real one."]}, "run_times": {"this_property": ["r²SCAN+rVV10 finite-difference Γ-point phonons with their ground state (12 atoms, 150 k-points): 1.9 min on 16 vCPUs (AMD EPYC).", "r²SCAN DFPT permittivity and Born charges with their ground state (12 atoms, 150 k-points, 288-point k-mesh for the density and further k-points of its own for the field's response): 86 s on 16 vCPUs (AMD EPYC).", "Together these used 53 vCPU-minutes."]}}